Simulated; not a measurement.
{"formula": "PbEr2S4", "space_group": "Pnma", "property": "orbital make-up of the electronic states", "method": {"name": "r²SCAN, with Löwdin's projections of the states", "program": "our DFT code", "known_error": "In our tests on 61 crystals, our DFT code and VASP agreed within 0.05 eV on a centre and 1 point on a share nine times in ten, but another choice of orbitals often changes a share by 10 to 60% of itself, and typically moves a centre by 0.1 eV, or by 0.3 for an early metal's d and 0.7 for a metal's p."}, "notes": ["Our DFT code projects the states on free atoms' orbitals, made orthogonal by Löwdin's method, and our own script averages over energy, so counts and shares are approximate.", "A shell's centre is the mean energy of the middle 80% of its filled states, over all its element's atoms, and its marks are the means around their 10% and 90% points. Its count includes its share of the bonds, so a formally empty shell has one too.", "Energies are from the valence-band top, and states are counted down to −17 eV. A shell may have gaps between its marks, so its centre is a mean and needn't be a level. Weight in a distant band can pull a mark far out, and the centre too.", "The shares of the highest filled and the lowest empty state are means over any states that are degenerate with them. Those within 0.3 eV can differ, since a flatter band nearby can outweigh that state.", "The rest of the states lies in shells that aren't named, such as most elements' outer s, or in no orbital, as between the atoms. Most metals' empty p shells aren't projected on, so their neighbours' counts and shares take in part of that weight.", "The d shell of Er is wide enough to take in part of the neighbours' states, so its weight in the filled states can be too high.", "These states are calculated without spin–orbit coupling, which would split Pb 6p.", "The remaining notes are on the crystal's structure and ground state.", "Er is calculated as trivalent, with its 4f electrons held in the core, so their moment and levels are left out. Its PAW file is pslibrary's, regenerated with an added f projector that was set by agreement with VASP.", "The gap in r²SCAN is usually too narrow, but the 4f levels that are left out, above all Pr's and Tb's, can really lie inside a wide gap, and make the real one narrower still.", "With spin–orbit coupling a gap in r²SCAN is usually too narrow, so it needn't be nearer the real one than the gap without.", "The ground state's values with spin–orbit coupling are our DFT code's without it, plus the changes that VASP finds in r²SCAN, since our DFT code can't add it with our PAW files that hold 4f electrons in the core."], "caution": "The crystal's structure or ground state is in some doubt; see the notes after the results.", "values": {"filled_shells": {"Pb 6s": {"electrons_per_atom": 2.0, "centre_eV": -6.67, "lower_mark_eV": -8.4, "upper_mark_eV": -1.3}, "Pb 6p": {"electrons_per_atom": 1.4, "centre_eV": null, "lower_mark_eV": null, "upper_mark_eV": -1.4}, "Er 5d": {"electrons_per_atom": 1.8, "centre_eV": null, "lower_mark_eV": null, "upper_mark_eV": -1.0}, "S 3p": {"electrons_per_atom": 4.8, "centre_eV": -1.77, "lower_mark_eV": -3.3, "upper_mark_eV": -0.6}}, "shares_within_0.3_eV_of_the_valence_band_top_percent": {"S 3p": 89, "Pb 6s": 4, "Er 5d": 3, "Pb 6p": 1, "the rest": 2}, "shares_within_0.3_eV_of_the_conduction_band_bottom_percent": {"Er 5d": 48, "Pb 6p": 31, "S 3p": 9, "the rest": 11}, "shares_of_the_highest_filled_state_percent": {"S 3p": 94, "Er 5d": 2, "Pb 6s": 1, "the rest": 2}, "shares_of_the_lowest_empty_state_percent": {"Er 5d": 44, "Pb 6p": 38, "S 3p": 9, "the rest": 9}}, "structure": {"cell": {"a": 11.982, "b": 3.939, "c": 14.298}, "sites": [["Pb", "4c", 0.2251, 0.25, 0.163], ["Er", "4c", 0.0607, 0.25, 0.3907], ["Er", "4c", 0.0835, 0.25, 0.8994], ["S", "4c", 0.0878, 0.25, 0.5766], ["S", "4c", 0.2942, 0.25, 0.8306], ["S", "4c", 0.3734, 0.25, 0.527], ["S", "4c", 0.4827, 0.25, 0.2876]], "relaxed_in": "r²SCAN", "starting_structure": "a calculated one from the Materials Project"}, "ground_state": {"method": "r²SCAN", "program": "our DFT code", "energy_above_hull_meV_per_atom": 0, "magnetic_order_without_4f_moments": "none"}, "notes_on_the_results": {"notes": ["Part of Pb 6p lies far down, among the s bands, which pull its lower mark down to −11.7 eV, and can pull its centre too, which comes out at −3.81 eV, so neither is given as a value.", "Part of Er 5d lies far down, among the s bands, which pull its lower mark down to −11.5 eV, and can pull its centre too, which comes out at −3.43 eV, so neither is given as a value.", "The remaining notes are on the crystal's structure and ground state.", "The ground state's band edges weren't searched for again with spin–orbit coupling, so its gap with that may be too wide."]}, "run_times": {"this_property": ["Our DFT code, r²SCAN single point with density of states (28 atoms, 63 k-points, 280-point k-mesh for the density of states): 94 s on 16 vCPUs (AMD EPYC)."]}}